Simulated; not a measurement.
{"formula": "AgScTe2O8", "space_group": "Cmmm", "property": "plasma frequency and Fermi velocity", "method": {"name": "r²SCAN", "program": "The DFT code and BoltzTraP2 26.3.1", "known_error": "In our tests on 28 metals, its plasma frequencies missed the measured ones by 13% in the median and were mostly too high, most of all in the magnets Fe and FeSn, at 1.7 and 2.6 times the measured."}, "notes": ["BoltzTraP2 interpolated the bands from 616 irreducible k-points. The sums over the Fermi surface are at 300 K, without spin–orbit coupling. The plasma frequency is Drude's, unscreened. All electrons are taken to have one mean free path λ, which isn't calculated. Correlations that make electrons heavier are left out.", "The remaining notes are on the crystal's structure and ground state.", "The ground state's two gaps alone don't show whether spin–orbit coupling has inverted the bands.", "r²SCAN puts Cu's and Ag's filled d levels too high, so such a compound's gap is typically 0.8 to 1.5 eV too narrow, and can close."], "caution": "Some of these results are doubtful; see the notes after them.", "structure": {"cell": {"a": 6.76, "b": 7.192, "c": 6.22}, "sites": [["Ag", "2a", 0, 0, 0], ["Sc", "2d", 0, 0, 0.5], ["Te", "4l", 0, 0.5, 0.2509], ["O", "4i", 0, 0.3272, 0], ["O", "4j", 0, 0.3132, 0.5], ["O", "8o", 0.2244, 0, 0.2712]], "relaxed_in": "r²SCAN", "starting_structure": "a calculated one from the Alexandria database"}, "values": {"plasma_frequency_eV": 0.35, "rms_fermi_velocity_1e5_m_per_s": 1.46, "resistivity_times_mean_free_path_1e-16_ohm_m2": 765, "lowest_plasma_frequency_eV": 0.25, "highest_plasma_frequency_eV": 0.4, "resistivity_times_mean_free_path_along_best_axis_1e-16_ohm_m2": 566, "resistivity_times_mean_free_path_along_worst_axis_1e-16_ohm_m2": null}, "ground_state": {"method": "r²SCAN", "program": "dft", "energy_above_hull_meV_per_atom": 97, "magnetic_order": "none"}, "notes_on_the_results": {"notes": ["The plasma frequency is 0.40 eV along c, 0.38 along a and 0.25 along b, with a root mean square of 0.35. On their own k-mesh, these sums have 0.028 states per eV and atom at the Fermi level.", "The resistivity times λ is 566 × 10⁻¹⁶ Ω m² along a, 629 along c and 1800 along b, with a harmonic mean of 765. A product of over 999 isn't given as a value, since it is only rough, and the k-mesh's noise can make it far too low.", "In this method it has few carriers, whose number rests on a slight overlap of the bands, so these figures are only rough."]}, "run_times": {"this_property": ["r²SCAN single point with band energies, 5 runs (12 atoms, 288 k-points): from 8 s (bands at 93 k-points) to 14 s (bands at 616 k-points) on 16 vCPUs (AMD EPYC), summing to 56 s.", "BoltzTraP2, band interpolation and Boltzmann transport, 3 runs (12 atoms, 3 bands): from 2 s (93 irreducible k-points) to 4 s (616 irreducible k-points) on 4 vCPUs (AMD EPYC), summing to 8 s.", "Together these used 15 vCPU-minutes."]}}